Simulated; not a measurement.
{"formula": "MnPd6Zn3", "space_group": "P2_1/m", "property": "relaxed structure and formation energy", "method": {"name": "r²SCAN", "program": "dft", "known_error": "On magnetic metals in our tests, it missed measured formation enthalpies by 0.08 eV per atom and volumes by 2% on average. Its competing phases and elements may have used any of our builds. Put on one zero, their energies agreed within 0.13 meV per atom in nine of ten, but about one magnetic run in fifty ended in another state."}, "notes": ["A learned potential took the relaxation's first steps, and DFT finished it. No distortion of lower symmetry was looked for, except any that an order of spins or orbitals brings, so the crystal may be unstable against one.", "The hull is built from a list of measured and predicted phases of these elements, in the same method. Most of those were relaxed by a learned potential and then loosely by DFT, which in a few left the potential's cell as it was.", "In our tests the cohesive energies of 22 transition metals missed by 0.4 eV per atom on average, and a compound carries its elements' errors in proportion.", "The states at the Fermi level are averaged over about 0.1 eV.", "A label such as Pd1 counts that element's sites, in the structure's order.", "The formation energy is relative to antiferromagnetic δ-Mn (lower in r²SCAN than its usual form), fcc Pd (ferromagnetic in r²SCAN, unlike the real metal; the moments lower that metal by about 10 meV per Pd atom) and hcp Zn.", "Our list of phases has no other structure of this formula, so none was compared.", "r²SCAN can give a metal moments that are too large, or that the real one lacks, and can choose the wrong order."], "structure": {"cell": {"a": 8.012, "b": 4.079, "c": 8.86, "beta": 97.66}, "sites": [["Mn", "2e", 0.0538, 0.25, 0.3956], ["Pd", "2e", 0.1663, 0.25, 0.7094], ["Pd", "2e", 0.3684, 0.25, 0.3101], ["Pd", "2e", 0.5403, 0.25, 0.8991], ["Pd", "2e", 0.7378, 0.25, 0.4862], ["Pd", "2e", 0.85, 0.25, 0.789], ["Pd", "2e", 0.936, 0.25, 0.0954], ["Zn", "2e", 0.2449, 0.25, 0.0197], ["Zn", "2e", 0.4517, 0.25, 0.6031], ["Zn", "2e", 0.6489, 0.25, 0.191]], "relaxed_in": "r²SCAN", "before_relaxation": {"source": "a calculated one from the Alexandria database", "space_group": "P2_1/m", "cell": {"a": 8.136, "b": 4.101, "c": 8.939, "beta": 97.33}, "sites": [["Mn", "2e", 0.0556, 0.25, 0.3922], ["Pd", "2e", 0.1615, 0.25, 0.7052], ["Pd", "2e", 0.3683, 0.25, 0.31], ["Pd", "2e", 0.5404, 0.25, 0.8994], ["Pd", "2e", 0.7416, 0.25, 0.488], ["Pd", "2e", 0.8498, 0.25, 0.7893], ["Pd", "2e", 0.9366, 0.25, 0.0957], ["Zn", "2e", 0.2449, 0.25, 0.0189], ["Zn", "2e", 0.4505, 0.25, 0.603], ["Zn", "2e", 0.6503, 0.25, 0.1924]]}}, "values": {"formation_energy_eV_per_atom": -0.519, "energy_above_hull_meV_per_atom": 6, "cohesive_energy_eV_per_atom": 3.74, "band_gap_eV": 0.0, "states_at_fermi_level_per_eV_per_atom": 0.26, "unenhanced_sommerfeld_coefficient_mJ_per_K2_per_mol_of_atoms": 0.62, "density_g_per_cm3": 10.3, "volume_Å3_per_atom": 14.35, "magnetic_order": "antiferromagnetic", "kind_of_order_is_decided_in_this_method": true, "net_moment_μB_per_formula_unit": 0.0, "dimensions_of_bonding": 3, "is_polar": false, "nearest_neighbours_Å": {"Pd–Zn": 2.56, "Mn–Pd": 2.7, "Pd–Pd": 2.71}, "neighbours": {"Mn": "10 Pd at 2.70 to 2.81 Å and 2 Mn at 2.96 Å [cuboctahedron]", "Pd1 and Pd4": "4 Zn at 2.59 to 2.74 Å, 5 Pd at 2.71 to 2.92 Å and 3 Mn at 2.75 to 2.81 Å", "Pd2": "5 Zn at 2.56 to 2.63 Å, 1 Mn at 2.73 Å and 6 Pd (2 at 2.75, 2 at 2.91 and 2 at 2.92 Å)", "Pd3": "7 Zn at 2.60 to 2.72 Å and 5 Pd (1 at 2.78, 2 at 2.84 and 2 at 2.91 Å)", "Pd5": "8 Pd at 2.71 to 2.78 Å, 2 Mn at 2.79 Å and 2 Zn at 2.82 Å [cuboctahedron]", "Pd6": "4 Zn (1 at 2.56, 2 at 2.63 and 1 at 2.65 Å), 1 Mn at 2.70 Å and 7 Pd at 2.71 to 2.92 Å [cuboctahedron]", "Zn1": "10 Pd at 2.63 to 2.82 Å and 2 Zn at 2.97 Å", "Zn2 and Zn3": "8 Pd at 2.56 to 2.64 Å and 4 Zn at 2.91 to 2.97 Å"}, "shortest_distances_of_other_pairs_Å": {"Mn–Zn": 3.46}, "lowest_mixture_of_other_formulas": [{"formula": "Pd5Zn3", "space_group": "Pbam", "share_of_atoms": 0.4, "formation_energy_eV_per_atom": -0.512, "structure_is_by_analogy": true}, {"formula": "Mn2Pd5Zn", "space_group": "Pbam", "share_of_atoms": 0.4, "formation_energy_eV_per_atom": -0.504, "structure_is_from": "Alexandria"}, {"formula": "PdZn", "space_group": "P4/mmm", "share_of_atoms": 0.2, "formation_energy_eV_per_atom": -0.596, "structure_is_from": "the Materials Project"}], "energy_above_that_mixture_meV_per_atom": 6}, "notes_on_the_results": {"notes": ["Its electrons could fill whole bands, but these overlap the next by at least 1.17 eV."]}, "run_times": {"relaxation_and_ground_state": ["The learned potential PET-OMat, first guess at the structure, which DFT may not use (20 atoms): 12 s on 4 vCPUs (AMD EPYC).", "r²SCAN single point (20 atoms, 36 k-points, spin-polarised): 35 s on 4 vCPUs (Intel Xeon).", "r²SCAN single point, 15 runs (spin-polarised): from 20 s (20 atoms, 192 k-points, light settings) to 2.6 min (20 atoms, 320 k-points) on 16 vCPUs, summing to 12 min.", "r²SCAN relaxation, 4 runs (20 atoms, spin-polarised): from 73 s (140 k-points, 5 steps) to 1.8 min (320 k-points, 4 steps) on 16 vCPUs, summing to 6.0 min.", "r²SCAN single point with band energies (20 atoms, 320 k-points, bands at 228 k-points, spin-polarised): 4.5 min on 16 vCPUs (Intel Xeon).", "Together these used 6.1 vCPU-hours."]}}